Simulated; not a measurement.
{"material": "amorphous Ag₂₄Se₇₆", "nominal_atomic_percent": {"Ag": 24.0, "Se": 76.0}, "how_its_cells_were_made": "The learned potential PET-MAD-S 1.6 cooled 6 melts of about 100 atoms (starting temperature 700 to 800 K) at 5.7 to 6.4 K/ps, under 1 GPa and with its pressure corrected to DFT's, to 45% of their starting temperature, and then to 300 K in a few ps. VASP, in r²SCAN+rVV10 without spin, then relaxed each glass's atoms and volume at 0 K. The melts were cooled under a load, which was chosen to bring six trial glasses near their measured densities. So fast a quench leaves more disorder than a real glass has, and the composition may really crystallise or unmix.", "cell": "Number 1 of 6. One cell's values scatter about the glass's.", "atoms_in_the_cell": {"Ag": 24, "Se": 76}, "structure": {"method": "A learned potential's quench, last relaxed in r²SCAN+rVV10 by our DFT code.", "cubic_cell_side_angstrom": 13.674, "positions_angstrom": {"Ag": [[3.71, 13.37, 3.99], [7.01, 7.09, 1.15], [5.53, 3.23, 12.95], [4.88, 4.44, 3.08], [12.5, 11.89, 6.2], [8.23, 4.19, 12.81], [1.36, 8.44, 5.63], [7.81, 1.39, 5.89], [10.58, 2.66, 6.04], [6.14, 12.36, 7.34], [1.93, 12.16, 0.39], [6.87, 6.83, 6.61], [4.45, 4.95, 6.85], [10.07, 13.62, 6.94], [12.6, 4.38, 7.75], [1.32, 1.44, 4.49], [0.18, 7.51, 9.81], [5.96, 0.64, 10.03], [9.47, 7.53, 4.55], [2.43, 1.02, 8.14], [2.72, 11.96, 7.08], [7.14, 9.42, 10.18], [2.35, 10.24, 11.05], [3.37, 8.43, 2.84]], "Se": [[3.9, 8.8, 8.01], [4.51, 6.32, 1.16], [2.94, 10.35, 4.7], [10.38, 8.54, 12.06], [7.62, 12.58, 5.22], [6.44, 10.22, 2.84], [12.56, 7.13, 7.43], [5.8, 3.31, 5.29], [0.18, 0.45, 6.76], [10.31, 11.49, 8.4], [12.17, 1.75, 7.88], [4.54, 12.3, 9.38], [10.47, 7.83, 8.03], [10.06, 12.49, 2.94], [9.14, 10.15, 13.21], [4.91, 10.71, 11.09], [0.81, 10.98, 3.84], [3.36, 9.89, 0.68], [5.72, 10.24, 0.6], [6.21, 12.59, 3.33], [7.04, 3.78, 1.49], [8.15, 1.06, 8.56], [2.08, 12.96, 11.59], [12.88, 2.1, 2.73], [0.66, 10.45, 7.43], [5.95, 5.76, 8.82], [7.5, 1.67, 2.31], [12.4, 8.26, 4.9], [0.9, 7.04, 3.03], [11.37, 5.37, 3.45], [2.59, 2.27, 10.4], [4.82, 2.97, 10.43], [7.55, 1.45, 12.17], [4.33, 0.22, 6.47], [7.55, 10.29, 7.72], [2.09, 4.56, 9.69], [3.56, 1.72, 0.45], [11.67, 11.0, 2.16], [3.7, 5.66, 12.72], [0.16, 6.99, 13.04], [3.45, 2.23, 2.74], [13.55, 4.95, 10.26], [2.16, 6.41, 7.02], [10.65, 4.03, 11.89], [10.9, 9.9, 5.4], [10.36, 12.39, 10.57], [9.34, 7.91, 1.95], [7.0, 6.45, 12.31], [5.76, 9.2, 6.52], [8.11, 3.86, 5.13], [10.26, 3.99, 9.5], [2.55, 3.04, 6.14], [11.2, 1.89, 12.76], [12.91, 10.12, 12.69], [0.02, 13.63, 10.74], [8.65, 7.36, 10.85], [1.35, 13.03, 2.81], [0.87, 4.69, 5.95], [1.68, 4.95, 2.35], [13.48, 1.67, 12.42], [11.33, 13.63, 4.56], [6.85, 7.07, 3.77], [8.03, 3.36, 9.1], [8.34, 11.55, 11.48], [13.61, 3.78, 1.26], [0.21, 8.68, 0.99], [10.88, 6.22, 1.31], [4.62, 13.3, 0.33], [7.14, 0.16, 0.34], [10.68, 3.15, 3.43], [0.13, 10.11, 9.72], [9.34, 6.12, 6.74], [2.18, 7.41, 11.89], [12.61, 12.09, 0.22], [4.97, 7.68, 9.78], [4.59, 6.68, 4.41]]}}, "density": {"method": "The volume that VASP's r²SCAN+rVV10 gave after the learned potential's quench.", "known_error": "It was about 4% under the measured density in 32 chalcogenide glasses and films.", "g_per_cm3": 5.58}, "thermal_conductivity": {"method": "Calculated by the harmonic theory of Allen and Feldman, in r²SCAN+rVV10 without spin, by our plane-wave PAW DFT code. That relaxed the cell's atoms again at its volume, to 0.003 eV/Å, and found its force constants by perturbation theory, at 420 eV and Γ. They were interpolated to 4×4×4 wavevectors. The long-ranged forces of the Born charges are left out in this cell, where the filled and empty levels at that k-point, which may be a defect's, lie within 0.5 eV, and the levels there are smeared by 0.05 eV. A mode's diffusivity sums its couplings to the others by the heat flux, and we gave that sum's delta function a Gaussian's standard deviation of 0.33 meV, which is four spacings of the lower half of the modes. The modes have Bose–Einstein statistics, and the structure is frozen at every temperature. Anharmonicity, the long free paths of sound waves, any electrons' heat and a film's interfaces are left out.", "known_error": "It usually reads low, and it failed its check on changes. For about 35 chalcogenide glasses and films at room temperature, it gave a median of about 0.75 of the measured value, and 0.6 to 1.15 for eight in ten. Most bulk selenides read about 0.7, as did Ge₂Sb₂Te₅, the best-measured film, while one laboratory's films and two Te-rich glasses mostly read high. It followed the changes among bulk Ge–Ga–Se glasses, but among like tellurides it did worse than assuming none. Other temperatures are unchecked, and many such glasses soften or crystallise below 600 K.", "at_300_k_w_per_m_k": 0.174, "along_x_y_and_z_at_300_k_w_per_m_k": [0.17, 0.186, 0.166], "by_temperature_w_per_m_k": {"100 K": 0.161, "150 K": 0.169, "200 K": 0.172, "250 K": 0.173, "300 K": 0.174, "400 K": 0.175, "500 K": 0.175, "600 K": 0.175}}, "run_times": ["r²SCAN+rVV10 relaxation, perturbation theory and Allen–Feldman sums in our DFT code (100 atoms): 3,248 s on 16 vCPUs (AMD EPYC)."]}